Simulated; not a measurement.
{"material": "ZnO with Be on 33.3% of the cation sites, stress-free", "series": ["ZnO with 16 X on cation sites, in a cell of 48 formula units, stress-free: the element X changes", "ZnO with n Be on cation sites, in a cell of 48 formula units, stress-free: the number n changes"], "method": "Plane-wave PAW DFT in our DFT code, with static nuclei, in a neutral periodic cell of 48 formula units, Zn32Be16O48. Structures were searched with the learned potential PET-MAD, which also proposed the steps, and relaxed on r²SCAN+rVV10's forces at the k-point (¼, ¼, ¼). Values in r²SCAN, PBEsol and LDA are each relaxed again in that functional, on its own lattice, and HSE06's are single points on the r²SCAN+rVV10 structures. Energies, gaps and charges are taken on four k-points that include Γ, after a search for lower electronic states, which also tries spin in the main method, and in the others if the gap is narrow. A gap is between the last filled and the first empty level there, a defect's included. The smooth cutoff is centred at 570 eV, or 510 eV in HSE06. The cell's size and c/a are free, and it keeps its hexagonal or cubic shape. The cations are in one fixed quasi-random arrangement. Coordinations are Hoppe's effective ones, with their weighted bond lengths. The layered structure is the wurtzite's own cell, relaxed with each column's mean buckling held at zero, so it needn't be a minimum. Rock salt and zinc blende have a quasi-random arrangement of their own. Two cells' levels are lined up by the mean electrostatic potential at their O atoms. There is no vibrational, surface or interface energy.", "known_errors": ["The checks against measurements give mean differences, for r²SCAN+rVV10 unless another method is named. Our marks were set beforehand. A value's is in brackets, and changes between compositions or stresses have to be within 50% of their size, with 80% going the right way.", "The lattice constant a, against AlScN and GaScN films: 0.8% off on 13 values (mark 1%); the changes are 31% off; 9 of 9 go the right way. This met our marks.", "The ratio c/a, against AlScN, AlBN, GaScN and ZnMgO films: 0.9% off on 20 values (mark 1.5%); the changes are 33% off; 12 of 12 go the right way. This met our marks.", "The HSE06 gap, against AlScN, AlBN, AlYN and ZnMgO films: 12% off on 13 values (mark 10%); the changes are 39% off; 7 of 8 go the right way. This missed our marks.", "The dopant's share past which rock salt is lower than wurtzite, against where it first appears in films: 33% off on 4 values (mark 25%). This missed our marks. It's 49% against 35 to 40% in AlScN, 37% against 58% in ZnMgO, and 19% against 30% in AlCrN.", "Other dopants weren't checked, nor the effects of vacancies or strain.", "VASP's r²SCAN+rVV10 differs by 1% on 7 energies (of 339 meV per formula unit on average).", "In undoped crystals, on 33 energies (of 350 meV per formula unit on average), the differences from the RPA are 3% for r²SCAN+rVV10, 5% for r²SCAN, 9% for PBEsol, 6% for LDA and 4% for HSE06.", "A doped cell's stress-free phases are searched twice, the second time harder. So a lower form may remain.", "Another quasi-random arrangement of the dopants changed 36 energies between phases by 5% on average, and 27 meV per formula unit at most."], "energy_over_the_wurtzite_phase_meV_per_formula_unit": {"layered hexagonal (held flat)": {"r²SCAN+rVV10": 208.8, "r²SCAN": 205.1, "PBEsol": 207.5, "LDA": 222.9, "HSE06": 203.4, "methods_agree_on_the_sign": "yes"}, "zinc blende": {"r²SCAN+rVV10": 1.8, "r²SCAN": 3.4, "PBEsol": -1.3, "LDA": -3.1, "HSE06": 8.3, "methods_agree_on_the_sign": "no"}}, "lowest_of_these": {"r²SCAN+rVV10": "wurtzite or zinc blende (within 2 meV)", "r²SCAN": "wurtzite", "PBEsol": "zinc blende or wurtzite (within 2 meV)", "LDA": "zinc blende", "HSE06": "wurtzite"}, "changes": {"from": "ZnO, stress-free", "the layered hexagonal (held flat) phase's energy over the wurtzite phase's, in meV per formula unit": {"r²SCAN+rVV10": 101.2, "r²SCAN": 86.3, "PBEsol": 85.8, "LDA": 98.5, "HSE06": 72.2, "methods_agree_on_the_sign": "yes"}, "the zinc blende phase's energy over the wurtzite phase's, in meV per formula unit": {"r²SCAN+rVV10": -15.6, "r²SCAN": -14.6, "PBEsol": -15.3, "LDA": -16.3, "HSE06": -14.6, "methods_agree_on_the_sign": "yes"}, "the wurtzite phase's gap, in eV": {"r²SCAN+rVV10": 1.15, "r²SCAN": 1.14, "PBEsol": 1.1, "LDA": 1.14, "HSE06": 1.13, "methods_agree_on_the_sign": "yes"}, "the wurtzite phase's last filled and first empty levels, in eV": {"HSE06": [-0.23, 0.9]}}, "phases": {"wurtzite": {"search": "PET-MAD relaxed 67 starts, of which 67 kept this phase, and r²SCAN+rVV10 refined 4.", "r²SCAN+rVV10": {"a_A": 3.05, "c_A": 4.905, "c_over_a": 1.608, "mean_u": 0.3792, "least_and_most_buckling_of_a_column_A": [0.48, 0.81], "volume_per_cation_site_A3": 19.75, "by_element": {"Zn": {"coordination": 4.0, "bond_A": 1.955, "bader_charge_e": 1.29}, "Be": {"coordination": 3.8, "bond_A": 1.676, "bader_charge_e": 1.76}, "O": {"coordination": 3.3, "bond_A": 1.803, "bader_charge_e": -1.45}}}, "r²SCAN": {"a_A": 3.059, "c_A": 4.917}, "PBEsol": {"a_A": 3.052, "c_A": 4.921}, "LDA": {"a_A": 3.011, "c_A": 4.875}, "gap_eV": {"r²SCAN+rVV10": 2.36, "r²SCAN": 2.4, "PBEsol": 1.82, "LDA": 1.95, "HSE06": 3.7}}, "layered hexagonal (held flat)": {"r²SCAN+rVV10": {"a_A": 3.148, "c_A": 4.685, "c_over_a": 1.488, "mean_u": 0.5, "least_and_most_buckling_of_a_column_A": [0.0, 0.0], "volume_per_cation_site_A3": 20.1, "by_element": {"Zn": {"coordination": 3.8, "bond_A": 1.964, "bader_charge_e": 1.31}, "Be": {"coordination": 3.0, "bond_A": 1.614, "bader_charge_e": 1.76}, "O": {"coordination": 2.7, "bond_A": 1.756, "bader_charge_e": -1.46}}}, "r²SCAN": {"a_A": 3.145, "c_A": 4.771}, "PBEsol": {"a_A": 3.15, "c_A": 4.714}, "LDA": {"a_A": 3.122, "c_A": 4.611}, "gap_eV": {"r²SCAN+rVV10": 2.38, "r²SCAN": 2.39, "PBEsol": 1.86, "LDA": 2.01, "HSE06": 3.63}, "last_filled_and_first_empty_levels'_shifts_from_the_wurtzite_phase_eV": {"HSE06": [0.02, -0.04]}}, "rock salt": {"search": "PET-MAD relaxed 27 starts, of which 0 kept this phase, and r²SCAN+rVV10 refined 2.", "not_found": "In r²SCAN+rVV10 it distorted past our own limit of 0.40 Å rms. It ended 0.54 Å rms from that lattice's sites. That end lies at +353.3 meV per formula unit from the wurtzite phase."}, "zinc blende": {"search": "PET-MAD relaxed 51 starts, of which 51 kept this phase, and r²SCAN+rVV10 refined 2.", "r²SCAN+rVV10": {"a_A": 4.282, "volume_per_cation_site_A3": 19.63, "by_element": {"Zn": {"coordination": 4.0, "bond_A": 1.953, "bader_charge_e": 1.28}, "Be": {"coordination": 4.0, "bond_A": 1.684, "bader_charge_e": 1.76}, "O": {"coordination": 3.4, "bond_A": 1.811, "bader_charge_e": -1.44}}}, "r²SCAN": {"a_A": 4.294}, "PBEsol": {"a_A": 4.289}, "LDA": {"a_A": 4.24}, "gap_eV": {"r²SCAN+rVV10": 2.26, "r²SCAN": 2.29, "PBEsol": 1.72, "LDA": 1.87, "HSE06": 3.58}, "last_filled_and_first_empty_levels'_shifts_from_the_wurtzite_phase_eV": {"HSE06": [0.0, -0.12]}}}, "r²SCAN+rVV10_structure_of_the_wurtzite_phase": {"cell_A": [[9.149, 0.0, 0.0], [0.0, 10.564, 0.0], [0.0, 0.0, 9.81]], "fractional_positions": {"Zn": "0.0070 0.9790 0.9972; 0.1803 0.2475 0.0003; 0.0021 0.1763 0.2490; 0.0143 0.9907 0.5014; 0.1771 0.2575 0.5045; 0.0064 0.1617 0.7518; 0.1764 0.4239 0.7507; 0.0078 0.6686 0.2227; 0.1822 0.9076 0.2564; 0.0115 0.5173 0.4881; 0.0128 0.6737 0.7704; 0.1903 0.9058 0.7456; 0.3358 0.1681 0.2449; 0.4942 0.4278 0.2445; 0.4796 0.2571 0.5091; 0.3272 0.5065 0.9981; 0.4912 0.7497 0.0012; 0.4937 0.9046 0.2450; 0.4888 0.7465 0.4932; 0.4907 0.9183 0.7554; 0.8252 0.2469 0.0041; 0.6567 0.1764 0.2388; 0.6594 0.0070 0.4972; 0.8327 0.2606 0.4970; 0.6515 0.1739 0.7571; 0.8335 0.4246 0.7576; 0.6629 0.4987 0.0056; 0.8269 0.9126 0.2385; 0.6599 0.5019 0.4969; 0.8413 0.7490 0.4919; 0.6566 0.6600 0.7522; 0.8261 0.9089 0.7662", "Be": "0.1700 0.4246 0.2534; 0.0001 0.4666 0.0273; 0.1767 0.7567 0.9985; 0.1820 0.7459 0.4955; 0.3434 0.0001 0.9977; 0.4939 0.2425 0.9898; 0.3359 0.0000 0.5048; 0.3367 0.1692 0.7540; 0.4878 0.4164 0.7504; 0.3292 0.6580 0.2496; 0.3291 0.5092 0.4891; 0.3312 0.6624 0.7387; 0.6531 0.0001 0.0078; 0.8366 0.4254 0.2524; 0.8254 0.7546 0.0102; 0.6667 0.6598 0.2482", "O": "0.0091 0.9982 0.1970; 0.1725 0.2789 0.1997; 0.0051 0.1675 0.4484; 0.1873 0.4286 0.4271; 0.0054 0.9852 0.7018; 0.1893 0.2444 0.7058; 0.0010 0.1590 0.9517; 0.1420 0.4263 0.9494; 0.0023 0.4833 0.1899; 0.2003 0.7409 0.1683; 0.0304 0.6919 0.4266; 0.1979 0.9024 0.4576; 0.0023 0.5062 0.6847; 0.1899 0.7335 0.6670; 0.0018 0.7117 0.9649; 0.2008 0.9089 0.9472; 0.3348 0.0034 0.1622; 0.4910 0.2635 0.1546; 0.3293 0.1420 0.4390; 0.4724 0.4311 0.4423; 0.3385 0.0263 0.6754; 0.4730 0.2645 0.7061; 0.3500 0.1547 0.9289; 0.4935 0.4017 0.9248; 0.3093 0.5118 0.1967; 0.4965 0.7184 0.2024; 0.3161 0.6565 0.4253; 0.4788 0.9252 0.4441; 0.3493 0.5111 0.6817; 0.4774 0.7423 0.6948; 0.3119 0.6747 0.9137; 0.4996 0.9316 0.9551; 0.6567 0.0035 0.1735; 0.8302 0.2777 0.2019; 0.6541 0.1815 0.4364; 0.8388 0.4307 0.4192; 0.6643 0.0021 0.6933; 0.8320 0.2508 0.6961; 0.6456 0.1572 0.9567; 0.8533 0.4276 0.9555; 0.6851 0.5080 0.2049; 0.8100 0.7366 0.1785; 0.6663 0.6716 0.4161; 0.8319 0.9235 0.4351; 0.6411 0.4820 0.6971; 0.8321 0.7401 0.6879; 0.6821 0.6758 0.9480; 0.8038 0.9109 0.9653"}}, "run_times": ["one phase's search with PET-MAD, and its r²SCAN+rVV10 relaxations in our DFT code, 6 runs (96 atoms): 116 to 729 s each on 8 vCPUs (AMD EPYC, Intel Xeon).", "one route's r²SCAN+rVV10 relaxations and elastic bands in our DFT code, with starts and steps from PET-MAD (96 atoms): 1,891 s on 8 vCPUs (Intel Xeon).", "r²SCAN+rVV10 single points in our DFT code, with a search for lower electronic states and Bader charges (96 atoms): 694 s on 8 vCPUs (Intel Xeon).", "the phases, bands and saddle relaxed again in r²SCAN, in our DFT code, with steps from PET-MAD (96 atoms): 525 s on 8 vCPUs (Intel Xeon).", "r²SCAN single points in our DFT code, with a search for lower electronic states (96 atoms): 122 s on 8 vCPUs (Intel Xeon).", "the phases, bands and saddle relaxed again in PBEsol, in our DFT code, with steps from PET-MAD (96 atoms): 398 s on 8 vCPUs (Intel Xeon).", "PBEsol single points in our DFT code, with a search for lower electronic states (96 atoms): 48 s on 8 vCPUs (AMD EPYC).", "the phases, bands and saddle relaxed again in LDA, in our DFT code, with steps from PET-MAD (96 atoms): 551 s on 8 vCPUs (Intel Xeon).", "LDA single points in our DFT code, with a search for lower electronic states (96 atoms): 80 s on 8 vCPUs (Intel Xeon).", "HSE06 single points in our DFT code, with a search for lower electronic states (96 atoms): 1,085 s on 16 vCPUs (Intel Xeon 6975P-C)."]}